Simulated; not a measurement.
{"material": "amorphous La₂O₃", "defect": "Cl in place of O", "method": "These results are calculated by density functional theory, in the hybrid HSE06 unless a key names another functional. The film is modelled by 6 periodic cells, with no surface, which were chosen from 9 for a low energy and a wide gap. First the learned potential PET-MAD-S 1.6 quenched them from the melt at about 400 K/ps, with springs to keep hot anions from pairing. r²SCAN then aged each by keeping whichever of over 100 local disturbances lowered it, and r²SCAN+rVV10 relaxed it to zero stress. Plain r²SCAN then relaxed its atoms once more. Each site is a random O atom of a cell. The film only relaxes about the defect, and isn't melted or annealed with it, so an impurity that was there during growth may be bonded otherwise. Our plane-wave PAW DFT code relaxed each charge at fixed volume and spin, first in r²SCAN (500 eV) from distorted starts and from the neighbouring charges' structures, and then in HSE06 (450 eV) from the best of those, at Γ. Spin–orbit coupling and zero-point motion are left out. Charged cells have Kumagai and Oba's correction, and vertical levels that of Gake et al., both in our own code, with the film's dielectric constants from perturbation theory in r²SCAN, at Γ in one to three of its cells.", "known_error": "In our tests, mostly on vacancies, H and main-group guests in oxides and nitrides, a site's thermodynamic level in HSE06 moved by 0.05 eV in VASP at the same structures (root mean square), by 0.2 in a cell four times as large, and by 0.2 with 60% more starts, which moved a mean of six sites by 0.1. Most hardly moved, and a few by 1 eV or more. Those starts moved HSE06's vertical levels by 0.4 eV, and formation energies in both HSE06 and r²SCAN by 0.2, apart from two sites in Si₃N₄. Where we compared them, HSE06's gaps of such cells lay from about 1.5 eV under measured ones (SiO₂ and AlN) to about 1 over (Nb₂O₅), so whether a level near an edge is in a real film's gap isn't settled.", "check_against_measurements": "In HSE06, eleven vertical levels in amorphous oxides were 0.9 eV from measured absorption, photoemission and detrapping energies (root mean square), which misses our bar of 0.6, though an absorption also has the attraction that these leave out. The error in a change was 1.2 eV, against 2.1 for predicting none. HSE06's thermodynamic levels in two silicate glasses failed against redox potentials in melts: under 80% of pairs were in order, and changes were worse than predicting none. A melt compensates each charge and these cells don't, and the errors follow the defect's charge, by about 1 eV for each unit.", "definitions": "A level is the Fermi level at which two relaxed charges are equal in energy, whatever barrier lies between them. A vertical level keeps the atoms of its first charge, and has no attraction between electron and hole. Each method's edges are its own highest filled and lowest empty levels of the same cell with nothing added. They can be tail states, and they and the film's own traps can lie on the miscoordinated atoms that a fast quench leaves. U is the level at which a charge gains an electron less that at which it loses one. It is given only at sites where every carrier is on or beside the defect, so its mean needn't be the difference of the mean levels. A carrier counts as spread if under about half of it lies in a sphere of 15 atoms' volume. So small a cell can't hold a shallow, hydrogen-like state. A state with no unpaired electron is spin-restricted. Each method has its own state of each charge, which is the lowest that it found, except that one with a spread carrier has to be 0.7 eV lower to count, and one with a carrier trapped elsewhere 0.5 eV. Charges that weren't tried can be lower, as the film itself can trap further carriers. A bond is any contact within 0.45 Å of the covalent radii's sum that no third atom bridges at over 80°. Formation energies have the Fermi level at the method's own valence edge, and exchange atoms with Cl₂ molecules and O₂ molecules. They leave out what the glass itself gained, where undoing the defect shows a gain. An atom's spin or share is that in its Voronoi cell.", "charges_tried": ["+1", "0", "−1"], "site": "2 of 6", "caution": "Some of these results are doubtful; see the notes after them.", "place_angstrom": [4.74, 3.26, 9.47], "bonds_of_the_O_that_was_there_in_r2scan": "La at 2.31, La at 2.50, La at 2.52, La at 2.53 Å", "the_host_cells_atoms_by_number_of_bonds_in_r2scan": {"La": {"5": 3, "6": 22, "7": 17}, "O": {"3": 2, "4": 45, "5": 16}}, "structure_before_relaxing_made_from_the_r2scan_host": {"lattice_angstrom": [[12.335, 0.01, 0.877], [-0.002, 11.913, -0.196], [0.878, -0.191, 12.396]], "positions_angstrom": {"La1": [11.72, 5.11, 2.46], "La2": [-0.55, 11.29, 6.89], "La3": [0.9, 1.71, 1.1], "La4": [11.91, 8.24, 10.0], "La5": [2.47, 1.95, 6.88], "La6": [9.35, 4.81, 5.57], "La7": [5.28, 7.83, 4.28], "La8": [2.35, 6.82, 10.93], "La9": [1.89, 8.21, 2.51], "La10": [5.73, 7.85, 12.79], "La11": [8.53, 6.84, 8.87], "La12": [2.26, 8.27, 6.53], "La13": [7.99, 1.18, 5.45], "La14": [11.58, 1.24, 11.37], "La15": [8.39, 9.95, 6.96], "La16": [6.01, 4.24, 5.28], "La17": [12.45, 4.73, 8.74], "La18": [10.78, 10.87, 4.15], "La19": [6.68, 4.96, 1.93], "La20": [8.9, 7.6, 3.57], "La21": [12.09, 2.6, 5.4], "La22": [7.6, 1.67, 12.26], "La23": [9.28, 2.29, 2.24], "La24": [8.81, 10.61, 10.52], "La25": [4.78, 1.64, 3.23], "La26": [5.71, 0.94, 9.25], "La27": [4.99, 11.0, 5.89], "La28": [4.18, 5.23, 8.03], "La29": [11.47, 10.15, 0.89], "La30": [1.86, 11.37, 3.78], "La31": [7.36, 10.86, 2.18], "La32": [6.46, 4.61, 10.71], "La33": [4.02, 11.33, 0.02], "La34": [5.31, 8.68, 8.92], "La35": [8.42, 8.11, 0.33], "La36": [2.36, 10.85, 9.66], "La37": [3.16, 4.82, 1.18], "La38": [2.68, 2.66, 10.33], "La39": [10.42, 4.86, 11.69], "La40": [9.26, 2.66, 8.71], "La41": [11.43, 7.8, 6.16], "La42": [2.6, 4.99, 4.57], "O43": [13.7, 0.99, 9.83], "O44": [10.68, 9.62, 11.58], "O45": [9.04, 0.3, 3.48], "O46": [5.75, 0.48, 1.49], "O47": [4.12, 3.51, 6.28], "O48": [9.9, 0.02, 6.37], "O49": [3.83, 12.54, 10.68], "O50": [4.22, 10.81, 8.15], "O51": [10.41, 9.34, 8.23], "O52": [6.82, 8.51, 2.63], "O53": [7.16, 2.91, 3.63], "O54": [9.44, 6.22, 1.58], "O55": [1.07, 9.84, 7.94], "O56": [4.53, 5.93, 11.65], "O57": [6.68, -0.18, 10.95], "O58": [13.6, 3.72, 6.82], "O59": [6.92, 11.98, 7.09], "O60": [12.28, 0.83, 3.84], "O61": [8.77, 4.7, 9.81], "O62": [4.46, 9.42, 14.0], "O63": [2.85, 0.79, 2.04], "O64": [1.49, 7.08, 4.57], "O65": [8.97, 3.46, 13.06], "O66": [13.6, 8.9, 11.7], "O67": [9.36, 6.72, 6.78], "O68": [0.82, 0.82, 5.74], "O69": [2.44, 3.52, 12.39], "O70": [7.61, 9.08, 9.07], "O71": [3.99, 6.8, 2.36], "O72": [4.2, 6.32, 5.82], "O73": [7.81, 3.28, 6.62], "O74": [9.55, 9.46, 2.18], "O75": [2.21, 4.11, 8.59], "O76": [9.97, 7.04, 10.69], "O77": [10.15, 0.45, 9.63], "O78": [0.04, 12.14, -0.8], "O79": [6.17, 6.3, 8.95], "O80": [8.75, 0.69, 0.34], "O81": [6.63, 6.41, 0.06], "O82": [4.5, 4.07, 3.35], "O83": [7.11, 6.02, 4.21], "O84": [11.06, 3.02, 0.91], "O85": [7.36, 2.37, 10.06], "O86": [0.24, 6.95, 7.19], "O87": [5.2, 3.7, 0.49], "O88": [6.73, 9.67, 0.01], "O89": [1.15, 6.62, 0.94], "O90": [3.41, 9.48, 4.81], "O91": [10.41, 3.51, 3.92], "O92": [3.61, 9.33, -1.38], "O93": [6.29, -0.03, 4.3], "O94": [11.18, 3.22, 10.17], "O95": [3.25, 7.37, 8.6], "O96": [12.62, 5.98, 11.01], "O97": [12.51, -1.95, 6.03], "O98": [9.59, 9.13, 5.15], "O99": [1.11, 3.88, 2.87], "O100": [6.24, 9.04, 6.2], "O101": [10.73, 3.74, 7.1], "O102": [12.7, 9.93, 2.89], "O103": [10.87, 6.38, 4.28], "O104": [3.54, 0.73, 5.07], "Cl105": [4.74, 3.26, 9.47]}}, "gap_in_hse06_ev": 4.82, "gap_in_r2scan_ev": 3.8, "levels": [{"charges": "+1/0", "above_valence_edge_in_hse06_ev": 3.9, "below_conduction_edge_in_hse06_ev": 0.92, "above_valence_edge_in_r2scan_ev": 3.16, "notes_on_hse06": ["Here a carrier lies mainly on the film's atoms beyond the defect's first neighbours at charge 0, in a trap that the film has anyway or that the defect made."]}, {"charges": "0/−1", "above_valence_edge_in_hse06_ev": 4.59, "below_conduction_edge_in_hse06_ev": 0.24, "above_valence_edge_in_r2scan_ev": 3.77, "notes_on_hse06": ["Here a carrier lies mainly on the film's atoms beyond the defect's first neighbours at charge 0 and −1, in a trap that the film has anyway or that the defect made."]}], "gained_by_the_glass_itself_in_hse06_ev": 0.65, "gained_by_the_glass_itself_in_r2scan_ev": 0.48, "states_in_hse06": [{"charge": "+1", "unpaired_electrons": 0, "lowest_of_the_charges_tried_at_fermi_levels": "below 3.90 eV", "correction_included_in_hse06_ev": 0.06, "bonds_of_the_added_Cl": "La at 2.97, La at 3.01, La at 3.26, La at 3.27, La at 3.37 Å", "unpaired_electrons_tried_in_either_method": [0], "starts": {"HSE06": 1, "r²SCAN": 11}, "largest_force_ev_per_angstrom": 0.033, "relaxed_positions_of_atoms_that_moved_over_0.15_angstrom": {"La1": [11.7, 5.49, 2.23], "La2": [-0.49, 10.9, 7.08], "La3": [1.14, 1.56, 1.13], "La4": [12.79, 7.73, 10.21], "La5": [2.12, 1.59, 7.25], "La6": [9.54, 4.62, 5.31], "La7": [5.45, 7.8, 4.52], "La8": [3.28, 7.52, 11.35], "La9": [2.09, 8.21, 2.59], "La10": [6.46, 7.53, 13.15], "La11": [9.12, 7.06, 8.8], "La12": [2.3, 8.2, 6.34], "La13": [7.89, 1.38, 5.34], "La14": [11.19, 0.66, 11.24], "La15": [8.45, 10.14, 6.91], "La16": [6.15, 4.78, 6.54], "La17": [12.06, 4.53, 8.26], "La18": [10.55, 10.99, 4.0], "La19": [6.49, 4.58, 2.86], "La20": [8.89, 7.75, 3.3], "La21": [12.43, 2.52, 5.24], "La22": [7.16, 1.93, 12.43], "La23": [9.55, 2.44, 2.07], "La24": [8.16, 10.91, 10.56], "La25": [4.35, 1.66, 3.25], "La26": [5.68, 1.45, 8.95], "La27": [4.93, 11.21, 5.85], "La28": [3.1, 5.33, 8.37], "La29": [11.89, 10.49, 0.98], "La30": [1.67, 11.25, 3.97], "La31": [7.3, 11.1, 2.06], "La32": [6.62, 4.94, 10.21], "La33": [3.86, 11.11, 0.02], "La34": [5.58, 8.46, 8.61], "La35": [9.0, 8.6, -0.06], "La36": [2.53, 10.75, 9.54], "La37": [3.08, 4.72, 1.0], "La38": [1.0, 3.52, 10.71], "La39": [9.87, 4.93, 11.82], "La41": [11.43, 7.77, 5.94], "La42": [2.9, 4.92, 4.55], "O43": [13.15, 0.39, 9.8], "O44": [11.16, 10.15, 11.46], "O45": [8.94, 0.5, 3.35], "O46": [5.52, 0.44, 1.47], "O47": [5.06, 3.84, 8.38], "O48": [9.63, -0.06, 6.13], "O49": [2.5, 11.5, 11.78], "O50": [3.85, 12.01, 7.92], "O51": [10.4, 8.97, 7.78], "O52": [6.69, 8.63, 2.74], "O53": [8.14, 3.28, 3.85], "O54": [9.7, 6.79, 1.27], "O55": [1.21, 9.51, 8.02], "O56": [5.04, 5.93, 11.72], "O57": [6.22, 0.13, 10.85], "O58": [13.78, 3.71, 6.77], "O59": [6.8, 12.17, 7.08], "O60": [12.34, 0.64, 3.85], "O61": [8.93, 4.81, 9.54], "O62": [4.44, 8.71, 13.22], "O63": [2.8, 0.24, 2.21], "O64": [1.54, 6.91, 4.44], "O65": [8.66, 3.55, 13.36], "O66": [13.8, 8.92, 11.92], "O67": [10.42, 6.04, 7.13], "O68": [0.54, 0.61, 5.88], "O69": [1.89, 3.65, 12.87], "O70": [7.78, 9.17, 9.04], "O71": [4.47, 6.34, 2.7], "O72": [4.14, 6.29, 6.15], "O73": [7.91, 3.31, 6.83], "O74": [9.57, 9.73, 2.03], "O75": [1.73, 3.5, 8.55], "O76": [10.66, 6.96, 10.56], "O77": [9.76, 0.19, 9.4], "O78": [-0.97, 12.92, -0.13], "O79": [6.67, 6.42, 8.44], "O80": [8.21, 0.76, 0.17], "O81": [7.09, 6.65, -0.61], "O82": [5.09, 3.76, 4.63], "O83": [7.3, 6.15, 4.63], "O84": [10.68, 4.1, 0.66], "O85": [7.33, 2.66, 10.14], "O86": [1.04, 6.47, 7.4], "O87": [4.95, 3.37, 1.58], "O88": [6.88, 9.71, 0.04], "O89": [1.54, 6.6, 1.12], "O90": [3.56, 9.38, 4.63], "O91": [11.03, 3.62, 3.67], "O92": [3.61, 9.7, -1.96], "O93": [6.15, 0.2, 4.3], "O95": [3.37, 7.59, 8.8], "O96": [14.0, 5.76, 11.21], "O97": [12.88, -2.27, 6.36], "O99": [2.26, 3.24, 3.0], "O100": [6.13, 9.18, 6.41], "O101": [10.82, 3.23, 6.79], "O102": [12.66, 9.68, 3.09], "O103": [10.61, 6.43, 4.16], "O104": [3.29, 0.73, 5.22], "Cl105": [4.05, 2.46, 11.22]}}, {"charge": "0", "unpaired_electrons": 1, "carriers": "some trapped elsewhere in the film", "lowest_of_the_charges_tried_at_fermi_levels": "above 3.90 eV and below 4.59 eV", "bonds_of_the_added_Cl": "La at 2.98, La at 2.99, La at 3.25, La at 3.26, La at 3.38 Å", "atoms_with_most_spin": [{"atom": "La34", "spin": 0.21, "from_the_added_atom_angstrom": 6.6, "bonds": "O at 2.38, O at 2.38, O at 2.38, O at 2.39, O at 2.49 Å"}, {"atom": "La12", "spin": 0.21, "from_the_added_atom_angstrom": 7.7, "bonds": "O at 2.38, O at 2.42, O at 2.47, O at 2.47, O at 2.50, O at 2.67, O at 2.92 Å"}, {"atom": "La27", "spin": 0.16, "from_the_added_atom_angstrom": 6.1, "bonds": "O at 2.35, O at 2.38, O at 2.42, O at 2.46, O at 2.51, O at 2.68 Å"}], "other_minima": [{"uncorrected_energy_over_this_in_hse06_ev": 0.54, "unpaired_electrons": 1}], "unpaired_electrons_tried_in_either_method": [1], "starts": {"HSE06": 3, "r²SCAN": 28}, "largest_force_ev_per_angstrom": 0.02, "relaxed_positions_of_atoms_that_moved_over_0.15_angstrom": {"La1": [11.67, 5.5, 2.22], "La2": [-0.52, 10.89, 7.07], "La3": [1.12, 1.57, 1.11], "La4": [12.76, 7.71, 10.23], "La5": [2.05, 1.61, 7.23], "La6": [9.51, 4.62, 5.3], "La7": [5.43, 7.84, 4.51], "La8": [3.27, 7.5, 11.34], "La9": [2.09, 8.21, 2.58], "La10": [6.44, 7.53, 13.13], "La11": [9.09, 7.09, 8.78], "La12": [2.29, 8.24, 6.35], "La13": [7.82, 1.38, 5.32], "La14": [11.15, 0.64, 11.23], "La15": [8.42, 10.15, 6.88], "La16": [6.13, 4.82, 6.53], "La17": [12.01, 4.55, 8.26], "La18": [10.51, 11.02, 3.96], "La19": [6.45, 4.58, 2.87], "La20": [8.87, 7.76, 3.3], "La21": [12.41, 2.53, 5.23], "La22": [7.12, 1.94, 12.43], "La23": [9.51, 2.45, 2.05], "La24": [8.09, 10.91, 10.52], "La25": [4.32, 1.63, 3.27], "La26": [5.66, 1.52, 8.94], "La27": [4.86, 11.18, 5.94], "La28": [3.05, 5.3, 8.35], "La29": [11.9, 10.5, 0.95], "La30": [1.64, 11.25, 3.95], "La31": [7.24, 11.09, 2.06], "La32": [6.6, 4.98, 10.18], "La33": [3.83, 11.11, -0.01], "La34": [5.5, 8.48, 8.52], "La35": [8.97, 8.62, -0.06], "La36": [2.56, 10.74, 9.46], "La37": [3.05, 4.72, 1.02], "La38": [0.95, 3.5, 10.73], "La39": [9.83, 4.94, 11.8], "La41": [11.43, 7.76, 5.93], "La42": [2.88, 4.93, 4.56], "O43": [13.09, 0.37, 9.75], "O44": [11.15, 10.14, 11.46], "O45": [8.88, 0.51, 3.32], "O46": [5.49, 0.44, 1.46], "O47": [5.04, 3.89, 8.39], "O48": [9.57, -0.03, 6.08], "O49": [2.49, 11.51, 11.74], "O50": [3.8, 12.22, 7.96], "O51": [10.38, 8.96, 7.77], "O52": [6.68, 8.61, 2.71], "O53": [8.11, 3.28, 3.85], "O54": [9.67, 6.81, 1.27], "O55": [1.16, 9.48, 8.04], "O56": [5.04, 5.91, 11.76], "O57": [6.18, 0.18, 10.85], "O58": [13.74, 3.73, 6.77], "O59": [6.75, 12.16, 7.09], "O60": [12.31, 0.66, 3.82], "O61": [8.93, 4.83, 9.51], "O62": [4.43, 8.71, 13.2], "O63": [2.77, 0.24, 2.19], "O64": [1.5, 6.89, 4.41], "O65": [8.62, 3.57, 13.36], "O66": [13.79, 8.91, 11.92], "O67": [10.39, 6.05, 7.12], "O68": [0.48, 0.61, 5.84], "O69": [1.85, 3.65, 12.89], "O70": [7.72, 9.2, 9.01], "O71": [4.44, 6.33, 2.69], "O72": [4.12, 6.32, 6.15], "O73": [7.86, 3.29, 6.83], "O74": [9.54, 9.75, 2.03], "O75": [1.65, 3.49, 8.56], "O76": [10.62, 6.98, 10.56], "O77": [9.72, 0.19, 9.38], "O78": [-0.99, 12.95, -0.16], "O79": [6.68, 6.42, 8.37], "O80": [8.18, 0.79, 0.14], "O81": [7.07, 6.68, -0.65], "O82": [5.06, 3.75, 4.64], "O83": [7.29, 6.14, 4.62], "O84": [10.63, 4.12, 0.67], "O85": [7.31, 2.72, 10.16], "O86": [1.02, 6.47, 7.41], "O87": [4.92, 3.35, 1.6], "O89": [1.52, 6.59, 1.11], "O90": [3.52, 9.35, 4.52], "O91": [10.99, 3.63, 3.66], "O92": [3.61, 9.71, -2.0], "O93": [6.09, 0.17, 4.3], "O95": [3.39, 7.45, 8.93], "O96": [13.91, 5.73, 11.23], "O97": [12.88, -2.27, 6.37], "O99": [2.22, 3.24, 3.02], "O100": [6.27, 9.2, 6.27], "O101": [10.79, 3.24, 6.79], "O102": [12.65, 9.7, 3.08], "O103": [10.59, 6.43, 4.15], "O104": [3.24, 0.7, 5.22], "Cl105": [4.02, 2.5, 11.22]}}, {"charge": "−1", "unpaired_electrons": 0, "carriers": "some trapped elsewhere in the film", "lowest_of_the_charges_tried_at_fermi_levels": "above 4.59 eV", "correction_included_in_hse06_ev": 0.04, "bonds_of_the_added_Cl": "La at 2.98, La at 3.00, La at 3.22, La at 3.25, La at 3.39 Å", "trapped_pairs": [{"what": "a pair of electrons", "mainly_on": [{"atom": "La34", "share": 0.18, "from_the_added_atom_angstrom": 6.6, "bonds": "O at 2.35, O at 2.35, O at 2.43, O at 2.44, O at 2.62 Å"}, {"atom": "La12", "share": 0.16, "from_the_added_atom_angstrom": 7.7, "bonds": "O at 2.38, O at 2.45, O at 2.47, O at 2.50, O at 2.54, O at 2.69, O at 2.97 Å"}, {"atom": "La27", "share": 0.14, "from_the_added_atom_angstrom": 6.0, "bonds": "O at 2.36, O at 2.40, O at 2.44, O at 2.47, O at 2.50, O at 2.77 Å"}]}], "unpaired_electrons_tried_in_either_method": [0, 2], "starts": {"HSE06": 1, "r²SCAN": 37}, "largest_force_ev_per_angstrom": 0.033, "relaxed_positions_of_atoms_that_moved_over_0.15_angstrom": {"La1": [11.67, 5.51, 2.23], "La2": [-0.52, 10.9, 7.05], "La3": [1.14, 1.58, 1.11], "La4": [12.76, 7.7, 10.24], "La5": [2.05, 1.61, 7.22], "La6": [9.5, 4.63, 5.31], "La7": [5.41, 7.88, 4.56], "La8": [3.27, 7.5, 11.35], "La9": [2.1, 8.21, 2.59], "La10": [6.44, 7.53, 13.15], "La11": [9.09, 7.11, 8.77], "La12": [2.28, 8.27, 6.36], "La13": [7.82, 1.38, 5.32], "La14": [11.16, 0.65, 11.22], "La15": [8.43, 10.16, 6.88], "La16": [6.13, 4.83, 6.53], "La17": [12.0, 4.56, 8.27], "La18": [10.52, 11.02, 3.96], "La19": [6.45, 4.6, 2.87], "La20": [8.86, 7.77, 3.32], "La21": [12.39, 2.53, 5.22], "La22": [7.13, 1.96, 12.43], "La23": [9.51, 2.46, 2.05], "La24": [8.09, 10.92, 10.53], "La25": [4.34, 1.63, 3.28], "La26": [5.67, 1.55, 8.95], "La27": [4.87, 11.19, 6.0], "La28": [3.04, 5.3, 8.34], "La29": [11.93, 10.52, 0.95], "La30": [1.65, 11.25, 3.94], "La31": [7.23, 11.1, 2.08], "La32": [6.59, 5.04, 10.17], "La33": [3.83, 11.12, -0.01], "La34": [5.47, 8.49, 8.55], "La35": [8.97, 8.63, -0.04], "La36": [2.55, 10.74, 9.43], "La37": [3.06, 4.73, 1.04], "La38": [0.95, 3.51, 10.74], "La39": [9.83, 4.95, 11.8], "La41": [11.45, 7.76, 5.93], "La42": [2.87, 4.94, 4.56], "O43": [13.09, 0.37, 9.72], "O44": [11.14, 10.16, 11.48], "O45": [8.89, 0.53, 3.31], "O46": [5.5, 0.44, 1.46], "O47": [5.06, 3.93, 8.42], "O48": [9.58, -0.01, 6.07], "O49": [2.5, 11.51, 11.75], "O50": [3.8, 12.29, 7.98], "O51": [10.39, 8.95, 7.77], "O52": [6.67, 8.62, 2.72], "O53": [8.11, 3.29, 3.85], "O54": [9.67, 6.82, 1.28], "O55": [1.13, 9.47, 8.05], "O56": [5.04, 5.9, 11.79], "O57": [6.19, 0.2, 10.86], "O59": [6.76, 12.19, 7.11], "O60": [12.32, 0.66, 3.8], "O61": [8.95, 4.85, 9.52], "O62": [4.44, 8.72, 13.19], "O63": [2.78, 0.25, 2.19], "O64": [1.49, 6.87, 4.39], "O65": [8.62, 3.59, 13.38], "O66": [13.79, 8.9, 11.93], "O67": [10.4, 6.06, 7.12], "O68": [0.47, 0.62, 5.82], "O69": [1.85, 3.66, 12.9], "O70": [7.74, 9.23, 9.01], "O71": [4.4, 6.32, 2.69], "O72": [4.11, 6.3, 6.16], "O73": [7.85, 3.29, 6.85], "O74": [9.53, 9.76, 2.04], "O75": [1.65, 3.49, 8.56], "O76": [10.61, 7.0, 10.58], "O77": [9.72, 0.2, 9.39], "O78": [-0.97, 12.98, -0.17], "O79": [6.74, 6.42, 8.3], "O80": [8.2, 0.83, 0.14], "O81": [7.07, 6.69, -0.64], "O82": [5.06, 3.75, 4.63], "O83": [7.29, 6.14, 4.62], "O84": [10.63, 4.14, 0.67], "O85": [7.3, 2.77, 10.19], "O86": [1.02, 6.46, 7.43], "O87": [4.92, 3.35, 1.61], "O89": [1.51, 6.6, 1.09], "O90": [3.5, 9.34, 4.45], "O91": [10.98, 3.64, 3.67], "O92": [3.6, 9.74, -2.0], "O93": [6.11, 0.18, 4.29], "O95": [3.42, 7.43, 8.97], "O96": [13.9, 5.73, 11.24], "O97": [12.88, -2.25, 6.36], "O99": [2.21, 3.22, 3.03], "O100": [6.37, 9.23, 6.21], "O101": [10.77, 3.24, 6.8], "O102": [12.66, 9.7, 3.07], "O103": [10.58, 6.43, 4.16], "O104": [3.25, 0.69, 5.23], "Cl105": [4.0, 2.5, 11.23]}}], "notes_on_the_results": {"caution": ["This cell began to crystallise in the search, at one charge or more, by the strength of its Bragg reflections. So its levels and bonds needn't be an amorphous film's, and its searched states are given no formation energy."]}}